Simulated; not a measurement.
{"formula": "Mg8RuPd2", "space_group": "Immm", "property": "optical response and colour of a metal", "method": {"name": "r²SCAN", "program": "dft", "known_error": "In our tests on 21 metals, its reflectance near 633 nm missed the measured one by 4 percentage points in the median, but by 19 to 28 in copper, TiN and AuAl₂, and in an earlier test by 38 in VN."}, "notes": ["The spectrum is that of independent particles, without local fields or spin–orbit coupling. The free electrons' damping isn't calculated, but taken as 0.1 eV. The transitions between bands are smeared by 0.1 eV, and their lifetimes, which would smooth peaks and dips, are left out.", "A reflectance is a flat surface's at normal incidence, and the colour is that of its mirror reflection in daylight. They and ε are means over polarisations. The film is free-standing and has that mean ε, and the sunlight is AM1.5G. The sphere is far smaller than the wavelength, and a value for a range is a mean over photon energy. The dip is the lowest clear local minimum from 390 to 750 nm, and its place is only rough.", "The lowest plasmon is taken as the first energy at which ε₁ rises through zero with an ε₂ under 2, or under 5 if that zero is sharp. The strongest peak of energy loss can lie far higher. Over 8 eV ε₁ often grazes zero, so the plasmon can be many eV wide, and another zero could have counted. Its energy hasn't been tested against measurement."], "values": {"unscreened_plasma_energy_of_free_electrons_eV": 4.71, "least_unscreened_plasma_energy_over_polarisations_eV": 3.7, "polarisation_of_plasmon_and_onset": "along a", "lowest_plasmon_eV": 12.38, "interband_onset_eV": null, "reflectance_percent": {"450 nm": 58, "550 nm": 65, "633 nm": 61, "650 nm": 61}, "permittivity_at_633_nm": {"ε1": -5.3, "ε2": 19}, "dip_in_reflectance": {"wavelength_nm": 630, "reflectance_percent": 61}, "interband_ε2": {"0.5 eV": 60, "0.75 eV": 30, "1 eV": 28, "1.25 eV": 26, "1.5 eV": 23, "2 eV": 19, "3 eV": 9.5, "5 eV": 4.0}, "plasmonic_quality_−ε1/ε2_at_633_nm": 0.28, "colour_CIELAB": {"L*": 84, "a*": -4, "b*": 4, "C*": 5}, "sunlight_absorbed_by_an_opaque_piece_percent": 35, "daylight_through_a_10_nm_film_percent": 23, "width_of_hyperbolic_range_eV": 0.0, "absorption_of_a_small_sphere_in_water_um2_per_um3": {"400 to 700 nm": 19, "700 to 1350 nm": 5.2}, "mean_interband_ε2_from_800_to_2500_nm": 30}, "structure": {"cell": {"a": 4.413, "b": 7.381, "c": 12.223}, "sites": [["Mg", "4g", 0, 0.3088, 0], ["Mg", "4i", 0, 0, 0.1389], ["Mg", "8l", 0, 0.2174, 0.3471], ["Ru", "2b", 0, 0.5, 0.5], ["Pd", "4j", 0.5, 0, 0.297]], "relaxed_in": "r²SCAN", "starting_structure": "a calculated one from the Alexandria database"}, "ground_state": {"method": "r²SCAN", "program": "dft", "energy_above_hull_meV_per_atom": 53, "magnetic_order": "none"}, "notes_on_the_results": {"notes": ["The free electrons' plasma energy is 4.71 eV (5.3 along a, 5.0 along b and 3.7 along c). The plasmon is given for light polarised along a, where the crystal conducts best. With the transitions between bands, the lowest plasmon lies at 12.38 eV, where that polarisation's ε₁ rises through zero and ε₂, with the free electrons' part, is 0.74.", "For light polarised along a, the ε₂ of the transitions between bands is already over 1 at 0.3 eV, the lowest energy that is looked at, so no onset is given. A clear window, in which it stays under 1 just above the plasmon, is looked for only where the plasmon lies under 5 eV.", "At 633 nm, by axis, ε is −12 + 15i along a, −5.5 + 20i along b and 1.5 + 22i along c. Depending on the polarisation, it reflects 68% along a, 59% along b and 54% along c, a contrast of 14 points.", "The absorption of a small sphere of it in water has no strong, clear peak between 0.5 and 5 eV, but rises to 133 μm² per μm³ by 5 eV. The sphere's plasmon needs ε₁ near −3.5 and a small ε₂.", "From 0.87 eV to 1.59 eV, ε₁ is negative for one polarisation and positive for another, and that is the widest of several such stretches. But to count as hyperbolic it has to be larger in size than ε₂ in both, and no such range is 0.05 eV wide. Within that stretch it comes nearest at 1.00 eV, where ε is −25 + 41i along a, −22 + 20i along b and 6.2 + 29i along c."]}, "run_times": {"this_property": ["r²SCAN single point with independent-particle optics (11 atoms, 300 k-points, 150-point k-mesh for the optics, 142 bands, k·p interpolation between the k-points): 1.8 min on 4 vCPUs (AMD EPYC)."]}}